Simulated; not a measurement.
{"formula": "Ga2SiS", "space_group": "I-42d", "property": "point defect", "of": {"defect": "S on Ga's site"}, "method": {"name": "r²SCAN supercell at one k-point, searched from several starting structures in PBEsol, corrected for its size, and set against HSE06's band edges", "program": "VASP 6.6.1, with our DFT code for the band edges and the permittivity, and pydefect 0.10.1 for the correction", "known_error": "This sort of defect wasn't checked systematically, but donors' levels deeper than 0.1 eV were 0.4 eV from measured ones on average, and anion vacancies' 0.6 eV, and localised holes were up to 0.8 eV too deep; formation energies were 0.5 eV off for Schottky and Frenkel pairs, nearly all in halides, and a like calculation of neutral oxygen vacancies was 0.8 eV off."}, "notes": ["Charges from +3 to −1 were calculated, in a supercell of 48 atoms whose images lie 10.4 Å apart. There, at one mean-value k-point, away from Γ, VASP relaxed 19 defect structures with PBEsol, and then, with r²SCAN, the best at each charge that the defect held. A relaxation stops, often at its first step in the second functional, once it is predicted to gain under 4 meV more in the first or 8 meV in the second, and that gain is counted. One that runs out of steps may have up to 50 meV left. The size correction (after Kumagai and Oba) uses a static permittivity of 13.5 to 14.8 by axis.", "Only the nearest neighbours are listed, so longer bonds may be left out.", "The remaining notes are on the crystal's structure and ground state.", "The gap in r²SCAN is typically 20 to 30% too narrow, by our tests."], "caution": "Some of these results are doubtful; see the notes after them.", "structure": {"cell": {"a": 5.536, "c": 11.236}, "sites": [["Ga", "8d", 0.2392, 0.25, 0.125], ["Si", "4a", 0, 0, 0], ["S", "4b", 0, 0, 0.5]], "relaxed_in": "r²SCAN", "starting_structure": "a calculated one from the Alexandria database"}, "values": {"host_band_gap_eV": 2.12, "stable_charges": [0, -1], "further_charges_may_be_stable": true, "transition_levels": [{"charges": "0/-1", "above_valence_band_eV": 0.57, "below_conduction_band_eV": 1.55}], "formation_energy_with_fermi_level_at_valence_band_top_eV": {"0": 2.48, "-1": 3.05}, "formation_energy_with_fermi_level_in_mid_gap_eV": 1.99, "growth_for_these_energies": {"favours_the_defect": "most", "chemical_potentials_from_elements_at_0_K_eV": {"S": -1.55, "Ga": 0.0}, "in_equilibrium_with": ["the phases into which the crystal would decompose, in its place", "elemental Ga", "solid GaS from the Materials Project"]}, "unpaired_electrons": {"0": 1, "-1": 0}}, "ground_state": {"method": "r²SCAN", "program": "our DFT code", "energy_above_hull_meV_per_atom": 51, "magnetic_order": "none"}, "notes_on_the_results": {"notes": ["Aligned by the mean electrostatic potential, HSE06's valence-band top lies 0.23 eV below r²SCAN's, and its conduction-band bottom 0.19 eV above r²SCAN's, whose gap is 1.70 eV with the supercell's settings. Unless it is said below, a deep level stays put while those edges move, so its depth changes by that edge's shift.", "At the level (0/−1) the hole is localised on and around one S (one with 2 Si neighbours), though it is at the point of spreading. Its energy is taken from the orbital that it empties, in the distorted cell with that orbital filled, since r²SCAN would spread it out, and moves with the valence-band top from r²SCAN to HSE06. In our tests holes that spread this far over their neighbours came out 0.2 to 0.3 eV too deep in a cell of the usual size.", "At a charge of +1, it has 2 Si at 2.15 Å, where Ga had 2 Si at 2.38 Å and 2 S at 2.44 Å (of which 2 S are now 2.93 to 3.39 Å away), and lies 1.0 Å off the site. At a charge of −1, it has 2 Si at 2.15 Å, where Ga had 2 Si at 2.38 Å and 2 S at 2.44 Å (of which 2 S are now 3.05 to 3.16 Å away), and lies 0.5 Å off the site. At a charge of 0 the defect has the localised hole. 24% of its orbital is on one S, with 17% in all on two Ga and 7% on one Si nearby. The S's 2 bonds to Si, of 2.15 Å, change by between −0.01 and +0.02 Å.", "These energies put the crystal 51 meV per atom above its competing phases of other formulas, so it is taken as level with them, which narrows the chemical potentials' range or fixes them.", "The following capture's numbers are only for information, and aren't settled, since the carrier is loosely trapped, and in GaN such a one's emission came out 0.8 eV too low. At a charge of 0 the defect can capture an electron from the conduction-band bottom, which frees 1.54 eV. The atoms then move, by 1.9 amu^½ Å in mass-weighted distance, and give 0.18 eV to phonons, so the emission peaks at 1.36 eV. Of that relaxation, 0.05 eV is the correction for the cell's size, mostly for the ions' polarisation beyond it. The motion and its forces are only those within the cell. By the forces that set off that motion, the phonons' mean energy is 33 meV, and so the Huang–Rhys factor is 5.5. That makes the band 0.18 eV wide at half its height in the cold, and 0.24 eV at 300 K. The two states' parabolas cross 2.5 eV up, which is the classical barrier to capture without light. Any error in HSE06's gap passes into these energies.", "The energy at a charge of +1 turns on whether one of its orbitals shifts with a band edge from r²SCAN to HSE06, so neither that nor its levels are settled. Whether a charge more positive than 0 is stable isn't known, since that turns on an energy that this method can't give.", "These numbers aren't settled, and are only for information. With the Fermi level at the valence-band top, the formation energy came out at 2.93 eV at a charge of +3, 2.47 eV at +2 and 2.22 eV at +1. Counted from the valence-band top, the runs put the level (+1/0) at 0.26 eV.", "No growth is in equilibrium with so unstable a crystal. Its own atoms' chemical potentials are on average 0.05 eV higher than those that are used, and one element's may be many times that, which would shift the formation energies, but not the levels."]}, "run_times": {"this_property": ["Our DFT code, r²SCAN single point (8 atoms, 75 k-points): 6 s on 4 vCPUs (AMD EPYC).", "Our DFT code, HSE06 single point with band energies (8 atoms, 75 k-points, bands at 2 k-points): 42 s on 16 vCPUs (AMD EPYC).", "Our DFT code, r²SCAN single point with band energies (8 atoms, 147 k-points, bands at 4 k-points): 6 s on 4 vCPUs (Intel Xeon 6975P-C).", "Our DFT code, r²SCAN DFPT Γ-point phonons, permittivity and Born charges with their ground state (8 atoms, 5×5×5 k-mesh, 9×9×9 k-mesh for the density and further k-points of its own for the field's response): 46 s on 16 vCPUs (AMD EPYC).", "pydefect, finite-size charge corrections, 27 runs: 2 to 3 s each on 4 vCPUs, summing to 60 s.", "Its runs, timed or not, include those on the perfect crystal, and any on an element, but not those behind its hull of competing phases."]}}